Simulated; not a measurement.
{"formula": "SrCa2As2", "space_group": "P-3m1", "property": "relaxed structure and formation energy", "method": {"name": "r²SCAN+rVV10", "program": "dft", "known_error": "On compounds with a large volume per atom in our tests, it missed measured formation enthalpies by 0.06 eV per atom and volumes by 1.7% on average. Its competing phases and elements may have used any of our builds. Put on one zero, their energies agreed within 0.13 meV per atom in nine of ten, but about one magnetic run in fifty ended in another state."}, "notes": ["A learned potential took the relaxation's first steps, and DFT finished it. No distortion of lower symmetry was looked for, except any that an order of spins or orbitals brings, so the crystal may be unstable against one.", "The hull is built from a list of measured and predicted phases of these elements, in the same method. Most of those were relaxed by a learned potential and then loosely by DFT, which in a few left the potential's cell as it was.", "The formation energy is relative to fcc Sr (ferromagnetic in r²SCAN+rVV10, unlike the real metal; the moments lower that metal by about 8 meV per Sr atom), fcc Ca and grey As.", "Our list of phases has no other structure of this formula, so none was compared.", "The gap in r²SCAN+rVV10 is typically 20 to 30% too narrow, by our tests."], "structure": {"cell": {"a": 4.798, "c": 7.574}, "sites": [["Sr", "1a", 0, 0, 0], ["Ca", "2d", "1/3", "2/3", 0.3532], ["As", "2d", "1/3", "2/3", 0.7575]], "relaxed_in": "r²SCAN+rVV10", "before_relaxation": {"source": "a calculated one from the Alexandria database", "space_group": "P-3m1", "cell": {"a": 4.846, "c": 7.62}, "sites": [["Sr", "1a", 0, 0, 0], ["Ca", "2d", "1/3", "2/3", 0.3519], ["As", "2d", "1/3", "2/3", 0.758]]}}, "values": {"formation_energy_eV_per_atom": -1.4, "energy_above_hull_meV_per_atom": 0, "cohesive_energy_eV_per_atom": 3.9, "band_gap_eV": 1.85, "gap_is_direct": false, "least_direct_gap_eV": 2.27, "density_g_per_cm3": 3.49, "volume_Å3_per_atom": 30.2, "magnetic_order": "none", "dimensions_of_bonding": 3, "is_polar": false, "nearest_neighbours_Å": {"Ca–As": 2.89, "Sr–As": 3.32}, "neighbours": {"Sr": "6 As at 3.32 Å [SrAs₆ octahedron]", "Ca": "4 As (3 at 2.89 and 1 at 3.06 Å) [CaAs₄ tetrahedron]", "As": "4 Ca (3 at 2.89 and 1 at 3.06 Å) and 3 Sr at 3.32 Å"}, "shortest_distances_of_other_pairs_Å": {"Ca–Ca": 3.55, "Sr–Ca": 3.85}, "lowest_mixture_of_other_formulas": [{"formula": "Ca3As2", "space_group": "Pnma", "share_of_atoms": 0.667, "formation_energy_eV_per_atom": -1.382, "structure_is_from": "our own calculations"}, {"formula": "Sr3As2", "space_group": "Pnma", "share_of_atoms": 0.333, "formation_energy_eV_per_atom": -1.357, "structure_is_by_analogy": true}], "energy_above_that_mixture_meV_per_atom": -26}, "notes_on_the_results": {"notes": ["Through its 6 As, Sr shares edges with 6 Sr and 6 Ca, and corners with 12 Ca. Through its 4 As, Ca shares edges with 3 Sr and 3 Ca, and corners with 6 Sr and 6 Ca (Ca–As–Ca 112°).", "The relaxed crystal is itself among the listed phases, one built by analogy with a form of SrMg₂As₂.", "No moments survive from a start with parallel spins.", "The band gap is indirect, from Γ to M. The least direct gap lies at M."]}, "run_times": {"relaxation_and_ground_state": ["The learned potential PET-MAD, first guess at the structure, which DFT may not use (5 atoms): 11 s on 4 vCPUs (AMD EPYC).", "r²SCAN+rVV10 single point, 2 runs (5 atoms): 9 s (75 k-points, spin-polarised) and 10 s (288 k-points) on 4 vCPUs (AMD EPYC).", "r²SCAN+rVV10 relaxation (5 atoms, 75 k-points, 5 steps): 9 s on 4 vCPUs (AMD EPYC).", "r²SCAN+rVV10 single point with band energies, 2 runs (5 atoms, 75 k-points): 7 s (bands at 21 k-points) and 11 s (bands at 68 k-points) on 4 vCPUs (AMD EPYC).", "Together these used 3.8 vCPU-minutes."]}}